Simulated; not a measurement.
{"formula": "La2Y2CSb2", "space_group": "I4/mmm", "property": "magnetic moments under pressure", "method": {"name": "r²SCAN+rVV10, from cells of slightly less and more volume with the shape and atoms relaxed, at 0 K", "program": "dft", "known_error": "In our tests of r²SCAN on three strongly magnetic metals, the net moment's fall with pressure was within 12% of the measured one in two of them, but three times too small in YFe₂, and in 29 crystals whose d ln m/d ln V was 1 or more, another meta-GGA found no magnetic order in half, and typically differed by a factor of two in the rest."}, "notes": ["The values leave out spin–orbit coupling."], "caution": "Some of these results are doubtful; see the notes after them.", "values": {"log_moment_slope_with_log_volume": null, "hydrostatic_bulk_modulus_GPa": 70.3}, "structure": {"cell": {"a": 4.819, "c": 16.535}, "sites": [["La", "4e", 0, 0, 0.1634], ["Y", "4c", 0, 0.5, 0], ["C", "2a", 0, 0, 0], ["Sb", "4e", 0, 0, 0.3661]], "relaxed_in": "r²SCAN+rVV10", "starting_structure": "a calculated one from the Alexandria database"}, "ground_state": {"method": "r²SCAN+rVV10", "program": "dft", "energy_above_hull_meV_per_atom": 0, "magnetic_order": "ferromagnetic", "kind_of_order_is_decided_in_this_method": false}, "notes_on_the_results": {"notes": ["With 2% less and more volume (steps of 0.02 in ln V), and the shape and atoms relaxed, in the same magnetic order, the pressure changes by +1.47 and −1.34 GPa, which is a bulk modulus of 70.3 GPa. Each 1% of volume changes a by 0.32% and c by 0.35%.", "The integral of the spin density's size, which is 0.13 μB per atom, changes by −35.29% when squeezed and by +19.83% when stretched. Those make no single slope, as where the spin state changes. The squeezed side alone gives a d ln m/d ln V of 17.65 and the stretched side 9.91, and neither counts as a result.", "The remaining notes are on the crystal's structure and ground state.", "The magnetic order is undecided, since the lowest states are too close to rank with confidence. DFT often gives a metal weak moments that the real one lacks, so this one's may not be real."]}, "run_times": {"this_property": ["r²SCAN+rVV10 relaxation in a fixed cell, 5 runs (7 atoms, 512 k-points, spin-polarised): from 15 s (1 step) to 34 s (4 steps) on 16 vCPUs (AMD EPYC), summing to 2.2 min."]}}